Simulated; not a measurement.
{"title": "Cu dissolved in NbC", "series": ["Cu in conducting carbides, between the sites", "Cu in conducting carbides, on a metal's site", "Cu in conducting carbides, on a non-metal's site", "Guests in NbC, between the sites", "Guests in NbC, on the C site", "Guests in NbC, on the Nb site"], "method": "Plane-wave PAW DFT in our DFT code, in a neutral periodic cell of the ideal crystal, of fixed size, at 0 K, with no zero-point energy or spin–orbit coupling. The learned potential PET-OMat-S 1.0 proposed starting structures, and gives none of the values. r²SCAN relaxed them with quicker settings: a 2×2×2 k-mesh, a smearing of 0.2 eV, coarser grids, larger cores for a host's late metals, and plane waves that fade out around 390 eV. r²SCAN's energies are single points at those structures, on a 5×5×5 mesh (interpolated from a coarser one) with that cutoff at 450 eV and a search for lower electronic and magnetic states, and are extrapolated from a smearing of 0.1 eV to none. PBEsol, RPBE and optB86b-vdW gave single points on the coarse mesh, with spin only where r²SCAN has moments and with those structures stretched to each one's own lattice, and take r²SCAN's correction for the mesh.", "definitions": "A solution energy is that of putting one guest atom in the crystal, and is positive where that costs energy. The guest comes from face-centred cubic Cu. A removed host atom goes to a reservoir at either of two limits. Each is where the host meets that pure element (body-centred cubic Nb; diamond) or, if that comes first, where the other element's vacancies cost nothing. Each method has its own limits, which are named as in r²SCAN. These are outer bounds, which ignore antisites, the host's other compounds and any that the guest would form. A relaxation volume is by how much the defect would swell a free crystal, from the cell's pressure. The strain energy is roughly what that swelling would take off the solution energy, and hasn't been taken off. A route's highest saddle includes the making of any vacancy, and so is its activation energy in equilibrium, along its easiest direction. Routes and sites that aren't listed aren't compared, and may be lower.", "known_errors": "These solution energies haven't been checked against measurements. Interstitials' barriers in compounds haven't been checked against measurements. In compounds, activation energies were on average 51% off the measured ones, and 9 of 10 were too high. That misses our mark for the values. In tests, a final mesh 1.6 times as dense moved 9 solution energies by 0.03 eV on average (0.9% of their size, and 0.06 eV at most). Cells of twice the size moved 15 solution energies by 0.05 eV on average (1.4% of their size, and 0.19 eV at most). VASP in our DFT code's place moved 9 solution energies by 0.01 eV on average (0.3% of their size, and 0.03 eV at most).", "doubts": ["Some of these results are doubtful; see the notes after them."], "host": {"name": "NbC", "structure": "rock salt", "space_group": "Fm-3m (225)", "r²SCAN lattice constants, Å": [4.482, 4.482, 4.482], "r²SCAN bulk modulus, GPa": 311, "supercell": "128 sites, at least 12.68 Å from their images", "formation energy, eV per atom": {"r²SCAN": -0.69, "PBEsol": -0.63, "RPBE": -0.61, "optB86b-vdW": -0.65}, "r²SCAN mean Bader charges, e": {"Nb": 1.85, "C": -1.85}, "r²SCAN chemical potentials, in eV from the pure elements'": {"Nb-rich (where C vacancies cost nothing)": {"Nb": -1.32, "C": -0.06}, "C-rich": {"Nb": -1.38, "C": 0.0}}}, "sites": {"on the Nb site": {"solution energy, eV": {"against pure Nb": {"r²SCAN": 4.37, "PBEsol": 4.65, "RPBE": 4.3, "optB86b-vdW": 4.5}, "Nb-rich (where C vacancies cost nothing)": {"r²SCAN": 3.05, "optB86b-vdW": 3.33}, "C-rich": {"r²SCAN": 2.98, "optB86b-vdW": 3.2}}, "agreement": "r²SCAN, PBEsol, RPBE and optB86b-vdW put its value against pure Nb from 4.30 to 4.65 eV, a spread of 8% of r²SCAN's value.", "in r²SCAN": {"guest's nearest atoms' distances, Å": {"C": [2.1, 2.1, 2.1, 2.5, 2.51, 2.51]}, "guest's Bader charge, e": 0.66, "guest's Bader volume, Å³": 9.7, "guest's moment, μB": 0.0, "relaxation volume, Å³": -0.8, "those distances in the perfect crystal, Å": {"C": [2.24, 2.24, 2.24, 2.24, 2.24, 2.24]}, "guest's distance from the site, Å": 0.37, "largest move of a host atom, Å": 0.07, "strain energy of the fixed cell, eV": 0.0, "atoms around the guest (x y z from it, Å)": "C -2.08 0.21 0.21; C 0.22 -2.08 0.21; C 0.22 0.21 -2.08; C 0.22 0.22 2.48; C 0.22 2.49 0.22; C 2.49 0.22 0.22; Nb -2.02 -2.02 0.22; Nb -2.02 0.23 -2.03; Nb 0.23 -2.02 -2.03; Nb -1.98 0.20 2.44; Nb 0.20 -1.98 2.44; Nb -1.98 2.45 0.20; Nb 2.45 -1.98 0.20; Nb 0.20 2.45 -1.99; Nb 2.45 0.20 -1.99; Nb 0.23 2.41 2.41; Nb 2.41 2.41 0.23; Nb 2.42 0.23 2.41"}}, "on the C site": {"solution energy, eV": {"against pure C": {"r²SCAN": 2.6, "PBEsol": 2.41, "RPBE": 2.47, "optB86b-vdW": 2.46}, "Nb-rich (where C vacancies cost nothing)": {"r²SCAN": 2.54, "optB86b-vdW": 2.33}, "C-rich": {"r²SCAN": 2.6, "optB86b-vdW": 2.46}}, "agreement": "r²SCAN, PBEsol, RPBE and optB86b-vdW put its value against pure C from 2.41 to 2.60 eV, a spread of 7% of r²SCAN's value.", "in r²SCAN": {"guest's nearest atoms' distances, Å": {"Nb": [2.43, 2.43, 2.43, 2.43, 2.43, 2.43]}, "guest's Bader charge, e": -0.89, "guest's Bader volume, Å³": 13.9, "guest's moment, μB": 0.0, "relaxation volume, Å³": 8.0, "those distances in the perfect crystal, Å": {"Nb": [2.24, 2.24, 2.24, 2.24, 2.24, 2.24]}, "guest's distance from the site, Å": 0.0, "largest move of a host atom, Å": 0.19, "strain energy of the fixed cell, eV": 0.04, "atoms around the guest (x y z from it, Å)": "Nb 0.00 0.00 -2.43; Nb 0.00 2.43 0.00; Nb -2.43 0.00 0.00; Nb 2.43 0.00 0.00; Nb 0.00 0.00 2.43; Nb 0.00 -2.43 0.01; C 0.00 2.24 -2.24; C -2.25 2.24 0.00; C 2.25 2.24 0.00; C 2.25 0.00 -2.24; C 0.00 2.24 2.25; C -2.25 0.00 -2.25; C 0.00 -2.25 -2.25; C -2.25 0.00 2.25; C 0.00 -2.25 2.25; C 2.25 0.00 2.25; C 2.25 -2.25 0.00; C -2.25 -2.25 0.00"}}, "added, as an interstitial": {"solution energy, eV": {"r²SCAN": 5.37, "PBEsol": 5.53, "RPBE": 5.53, "optB86b-vdW": 5.55}, "agreement": "r²SCAN, PBEsol, RPBE and optB86b-vdW put it from 5.37 to 5.55 eV, a spread of 3% of r²SCAN's value.", "in r²SCAN": {"form": "The guest lies off the sites, 1.93 Å from the nearest.", "guest's nearest atoms' distances, Å": {"C": [1.97, 1.97, 1.97, 1.97], "Nb": [2.29, 2.3, 2.3, 2.3]}, "guest's Bader charge, e": 0.21, "guest's Bader volume, Å³": 8.1, "guest's moment, μB": 0.0, "relaxation volume, Å³": 15.4, "atoms around the guest (x y z from it, Å)": "C -1.14 -1.14 -1.14; C 1.14 1.14 -1.14; C -1.14 1.14 1.14; C 1.14 -1.14 1.14; Nb 1.33 1.32 1.32; Nb -1.32 1.33 -1.32; Nb -1.32 -1.32 1.33; Nb 1.33 -1.32 -1.32", "strain energy of the fixed cell, eV": 0.16}}}, "compared": {"Nb-rich (where C vacancies cost nothing)": {"lowest of these sites": {"r²SCAN": "C site", "optB86b-vdW": "C site"}, "each route's highest saddle over the guest on its lowest site, eV": {"as an interstitial": {"r²SCAN": 5.17, "optB86b-vdW": 5.55}, "by Nb vacancies": {"r²SCAN": 7.4, "optB86b-vdW": 8.46}, "by C vacancies": {"r²SCAN": 2.69, "optB86b-vdW": 2.74}}, "lowest of these routes": {"r²SCAN": "by C vacancies", "optB86b-vdW": "by C vacancies"}}, "C-rich": {"lowest of these sites": {"r²SCAN": "C site", "optB86b-vdW": "C site"}, "each route's highest saddle over the guest on its lowest site, eV": {"as an interstitial": {"r²SCAN": 5.11, "optB86b-vdW": 5.43}, "by Nb vacancies": {"r²SCAN": 7.21, "optB86b-vdW": 8.08}, "by C vacancies": {"r²SCAN": 2.75, "optB86b-vdW": 2.87}}, "lowest of these routes": {"r²SCAN": "by C vacancies", "optB86b-vdW": "by C vacancies"}}}, "notes_on_the_results": {"doubts": ["In PBEsol and RPBE, unlike r²SCAN, this ideal crystal would gain by forming vacancies or its elements at any chemical potentials, so they have no values at the limits. In PBEsol that may come only from a slight distortion of the perfect supercell.", "The route as an interstitial has doubts, which its own record lists.", "The route by Nb vacancies has doubts, which its own record lists.", "The route by C vacancies has doubts, which its own record lists."]}, "run_times": ["r²SCAN relaxation of the perfect supercell, in our DFT code (128 atoms): 99 s on 16 vCPUs (AMD EPYC).", "r²SCAN single points at the full cutoff, on the fine mesh with a search for lower electronic states, and on the coarse mesh, in our DFT code, 5 runs (128 to 129 atoms): 531 to 789 s each on 16 vCPUs (AMD EPYC).", "single points in PBEsol, RPBE, optB86b-vdW, in our DFT code, 4 runs (128 to 129 atoms): 107 to 357 s each on 8 vCPUs (AMD EPYC).", "relaxations of a reference crystal or molecule in each functional, in our DFT code, 8 runs (1 to 8 atoms): 4 to 13 s each on 8 vCPUs (AMD EPYC).", "a search for single sites' forms with the learned potential PET-OMat-S 1.0, which only proposes structures, 2 runs (128 atoms): 119 to 129 s each on 4 vCPUs (AMD EPYC).", "r²SCAN relaxations of one site, in our DFT code, 2 runs (128 atoms): 91 to 376 s each on 8 vCPUs (AMD EPYC).", "a search for forms and paths with the learned potential PET-OMat-S 1.0, which only proposes structures (129 atoms): 343 s on 8 vCPUs (Intel Xeon).", "a stretch of the search for the lowest path, which is many r²SCAN relaxations and elastic bands, in our DFT code (129 atoms): 1,010 s on 16 vCPUs (AMD EPYC).", "single points in HSE06, in our DFT code (129 atoms): 50 s on one H200."]}